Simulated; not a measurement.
{"formula": "V2Ni5Ru", "space_group": "Pbam", "property": "optical response and colour of a metal", "method": {"name": "r²SCAN", "program": "dft", "known_error": "In our tests on 21 metals, its reflectance near 633 nm missed the measured one by 4 percentage points in the median, but by 19 to 28 in copper, TiN and AuAl₂, and in an earlier test by 38 in VN."}, "notes": ["The spectrum is that of independent particles, without local fields or spin–orbit coupling. The free electrons' damping isn't calculated, but taken as 0.1 eV. The transitions between bands are smeared by 0.1 eV, and their lifetimes, which would smooth peaks and dips, are left out.", "A reflectance is a flat surface's at normal incidence, and the colour is that of its mirror reflection in daylight. They and ε are means over polarisations. The film is free-standing and has that mean ε, and the sunlight is AM1.5G. The sphere is far smaller than the wavelength, and a value for a range is a mean over photon energy.", "The lowest plasmon is taken as the first energy at which ε₁ rises through zero with an ε₂ under 2, or under 5 if that zero is sharp. The strongest peak of energy loss can lie far higher. Over 8 eV ε₁ often grazes zero, so the plasmon can be many eV wide, and another zero could have counted. Its energy hasn't been tested against measurement."], "structure": {"cell": {"a": 5.091, "b": 10.136, "c": 3.508}, "sites": [["V", "4g", 0.2418, 0.3755, 0], ["Ni", "2b", 0, 0, 0.5], ["Ni", "4g", 0.2335, 0.1302, 0], ["Ni", "4h", 0.0214, 0.7526, 0.5], ["Ru", "2d", 0, 0.5, 0.5]], "relaxed_in": "r²SCAN", "starting_structure": "a calculated one from the Alexandria database"}, "values": {"unscreened_plasma_energy_of_free_electrons_eV": 2.44, "least_unscreened_plasma_energy_over_polarisations_eV": 2.34, "polarisation_of_plasmon_and_onset": "none, as they are those of the mean ε", "lowest_plasmon_eV": 11.34, "interband_onset_eV": null, "reflectance_percent": {"450 nm": 68, "550 nm": 68, "633 nm": 70, "650 nm": 70}, "permittivity_at_633_nm": {"ε1": -8.6, "ε2": 50}, "interband_ε2": {"0.5 eV": 75, "0.75 eV": 65, "1 eV": 63, "1.25 eV": 61, "1.5 eV": 63, "2 eV": 47, "3 eV": 26, "5 eV": 6.9}, "plasmonic_quality_−ε1/ε2_at_633_nm": 0.17, "colour_CIELAB": {"L*": 86, "a*": 1, "b*": 0, "C*": 1}, "sunlight_absorbed_by_an_opaque_piece_percent": 32, "daylight_through_a_10_nm_film_percent": 9, "width_of_hyperbolic_range_eV": 0.0, "absorption_of_a_small_sphere_in_water_um2_per_um3": {"400 to 700 nm": 7.3, "700 to 1350 nm": 2.0}, "mean_interband_ε2_from_800_to_2500_nm": 64}, "ground_state": {"method": "r²SCAN", "program": "dft", "energy_above_hull_meV_per_atom": 14, "magnetic_order": "none"}, "notes_on_the_results": {"notes": ["The free electrons' plasma energy is 2.44 eV (2.5 along a, 2.5 along b and 2.3 along c). The mean ε₁ first rises through zero at 0.20 eV, but with an ε₂ of 137 that is too damped to count as a plasmon. The lowest zero that is sharp, or has little loss, is the plasmon at 11.34 eV.", "The mean ε₂ of the transitions between bands is already over 1 at 0.3 eV, the lowest energy that is looked at, so no onset is given. A clear window, in which it stays under 1 just above the plasmon, is looked for only where the plasmon lies under 5 eV.", "At 633 nm, depending on the polarisation, it reflects 69% along a, 69% along b and 71% along c, a contrast of 2 points.", "The absorption of a small sphere of it in water has no strong, clear peak between 0.5 and 5 eV, but rises to 67 μm² per μm³ by 5 eV. The sphere's plasmon needs ε₁ near −3.5 and a small ε₂."]}, "run_times": {"this_property": ["r²SCAN single point with independent-particle optics (16 atoms, 324 k-points, 162-point k-mesh for the optics, 274 bands, k·p interpolation between the k-points): 9.1 min on 4 vCPUs (Intel Xeon)."]}}